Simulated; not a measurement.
{"title": "Selective deposition: binding and first reactions of SiMe₃(NEt₂) [(diethylamino)trimethylsilane] on bare Ru(0001)", "notation": "A star marks what is bound to the surface. Me is methyl and NEt₂ is diethylamido.", "series": [{"series": "Selective deposition: SiMe₃(NEt₂) [(diethylamino)trimethylsilane] on each surface", "what_changes": "the surface"}, {"series": "Selective deposition: each inhibitor on bare Ru(0001)", "what_changes": "the inhibitor"}], "method": {"slab": "The slab was cut from the bulk crystal, with 4 atomic layers. The lowest 2 are held at the bulk's places. For this record DFT relaxed all but the 32 held atoms of the slab's 64 (Ru₆₄), in a periodic cell of 10.79 by 10.79 Å at 120° (1.01 nm²) that is 27.5 Å high.", "dft": "Plane-wave PAW DFT, with a cutoff of 510 eV (around which the plane waves fade out), a 3×3 mesh of k-points shifted from Γ by 0.5 and 0.5 of a step, Gaussian smearing of 0.2 eV and a dipole correction. Each gas is one molecule in a box, at the same cutoff. Structures were converged on r²SCAN+rVV10's own forces, to 0.03 eV/Å unless a doubt says otherwise, by our optimiser, in which a learned potential only chooses the next point. Each energy is then a single point with a search for lower electronic states, magnetic ones included. The values in optB88-vdW, rev-vdW-DF2 and RPBE are such single points on r²SCAN+rVV10's structures, and not those methods' own minima or saddles. RPBE has no dispersion term, so can put a state that dispersion binds, as it does a large adsorbed molecule, far too high.", "search_for_poses": "Poses of the whole molecule were proposed by the learned potential PET-MAD-S 1.6.0 and another learned potential, from 240 starts and by brief heating. DFT relaxed 6 of the lowest. The bound state is the lowest that stayed whole, of those and of the reactions' own starts, and a lower one may exist.", "search_for_reactions": "The sorts of reaction were chosen by rule, from the molecule's groups and the face's sites. Each was searched with the potential PET-MAD (PET-MAD-S 1.6, learned from r²SCAN without spin), with D3(BJ) added, from many docked starts at a few sites of each kind and from the lowest poses, by climbing from half-made bonds and by driving them. DFT followed the likeliest paths of the likeliest sorts, going by their tops and by how firmly their products are held. A product is its own path's, where one was joined, and a lower one may lie at another site. A saddle has a negative curvature in DFT, and was followed down on both sides. No barrier was searched for between the gas, the bound state and a path's own start. A lower path, or another reaction altogether, may exist.", "warnings": "The optimiser's points go through the program's interface for dynamics, which can warn of a trajectory's energy whenever the search jumps to an unrelated structure. A real change of electronic state at a given structure shows against its single point, and is then listed as a doubt.", "states": "All of these are r²SCAN+rVV10's, unless a key names another method. An atom's number is its place in the cell, and a bonded neighbour is any atom within about 1.3 times the sum of the covalent radii, which at a saddle can be a mere contact. Energies count from the surface before the step, with any arriving gas far away. An imaginary wavenumber is from DFT's curvature along a direction that the optimiser's model gave, so its size is a lower limit. Where a molecule has no bound empty level, its LUMO is a state of its box. A d band's centre is taken from 10 eV below the Fermi level to 5 eV above. The dipole is the whole cell's, and is positive where its positive end is on top. Lists of vibrations hold the other atoms still, and so can give a smaller imaginary one. Positions are those of the molecule and the atoms that hold it, with the vacuum along +z."}, "known_errors": ["This method's transition states missed our check against measurements: r²SCAN+rVV10 put 18 of 19, mostly of small molecules on silicon and metals, lower against the gas than experiments do, and was off by 0.38 eV on average (76% of their mean size, or 3.7 decades in a rate at 250 °C), and rev-vdW-DF2 by 0.30 eV (59%). A second check judged r²SCAN+rVV10's mean errors by pass marks that we fixed beforehand. Its measurements are mostly of small molecules, and its desorptions mostly of weakly bound ones, near 200 K. The 55 free-energy barriers to desorption from metals were 22% off, mostly too high, which passes, but is no better than guessing one value for all (rev-vdW-DF2 was 30% off, mostly too low, and misses). Without Au and Ag r²SCAN+rVV10's error is 32%, which would miss. The 31 on bare oxides and graphite were 18% off, which passes (rev-vdW-DF2 was 29% off, and misses). The 20 prefactors of desorption were 1.5 decades off, mostly too high, which only just passes, but is no better than guessing one value for all. The 16 free-energy barriers to a first reaction on metals were 26% off, mostly too low, which misses (rev-vdW-DF2 was 26% off, mostly too low, and misses). The 14 free-energy barriers to a layer's decomposition on metals were 51% off, mostly too high, which misses, and is no better than guessing one value for all (rev-vdW-DF2 was 50% off, and misses). The worst was four times too high, in a perfect layer that left its fragments no free site, and 3 more layers gave no value. The 10 chances that a precursor reacts at a collision were 4.2 decades off, too high in 8, which misses, and is no better than guessing one value for all (rev-vdW-DF2 was 4.0 decades off, too high in 8, and misses). About half of those references are our estimates from the dose that saturates a face, whereas the calculation is for its best site. The 12 chances that H₂ or CH₄ reacts at a collision with a metal were 1.6 decades off, too high in 12, which passes (rev-vdW-DF2 was 1.0 decades off, too high in 10, and passes). The 43 full layers' densities were 27% off, which misses. On metals the outcome was right for 42 of 43 molecules that react on heating, and 18 of 27 that leave whole, which misses. Another 5 of its slowest cases hadn't ended. No rate was checked for a precursor of Mo, Ru or Hf, on a native oxide, or for any precursor on a layer.", "In r²SCAN+rVV10, 39 bound states moved by 0.02 eV on average (1% of the binding), and by 0.2 eV at most. The tops of 34 fastest reactions moved by 0.11 eV (11% of the barrier): four were lower by 0.1 to 0.5 eV, and three were higher, the worst by 0.8 and 1.2 eV. Once a slower reaction's top fell by 0.5 eV, which made it the fastest. Both searches share their potentials and their rules for sites, so they can miss the same path.", "Outside the rates, energies are electronic ones, extrapolated to no smearing, with no zero-point, thermal or entropy terms and no spin–orbit coupling. They hold for this slab and coverage, and the slab's size wasn't varied for this case.", "The face is one ideal slab, without steps, defects or impurities other than any that its description names, and it carries one such molecule in each cell.", "These are calculated steps on ideal slabs, and no forecast of whether or where a film grows, even where the methods agree. A rule that we built on such steps called 22 of 50 published cases of selective deposition rightly (44%), where always saying “no selectivity” gets 25."], "binding": {"value": {"quantity": "adsorption energy, which is negative where it binds. With its sign turned it's the barrier to desorption, if none lies in the way of adsorption", "eV": {"r²SCAN+rVV10": -1.35, "optB88-vdW": -1.05, "rev-vdW-DF2": -0.97, "RPBE": 1.16}, "agreement": "The slab's 3 methods with dispersion agree on the sign, and span 0.38 eV, or 28% of r²SCAN+rVV10's value. RPBE, without dispersion, has the opposite sign to r²SCAN+rVV10."}, "relaxed_poses_above_the_lowest_in_r²SCAN+rVV10_eV": "0.00, 0.00, 0.01, 0.01, 0.12, 0.15. These are the relaxations' own energies, before any search for a lower magnetic state.", "held_by": "no bond or hydrogen bond, going by distances", "shortest_distances_Å": {"its H to the face's Ru": 2.09}, "its_most_stretched_bond": "Si–N, by 5%", "states": {"the surface alone": {"bonded_neighbours_Å": {"Ru49": "9 Ru at 2.57 to 2.70", "Ru64": "9 Ru at 2.57 to 2.70"}, "bader_charges_e": {"Ru49": -0.06, "Ru64": -0.06}, "work_function_eV": 5.15, "d_band_centres_from_the_fermi_level_eV": {"Ru49": -1.65, "Ru64": -1.65}, "dipole_e_Å": 0.02}, "the free molecule": {"bonded_neighbours_Å": {"Si65": "N80 1.73, C74 1.87, C70 1.87, C66 1.88", "N80": "C81 1.45, C79 1.46, Si65 1.73", "H89": "C81 1.10"}, "bader_charges_e": {"Si65": 3.02, "N80": -1.53, "H89": -0.02}, "homo_lumo_gap_eV": {"r²SCAN+rVV10": 4.64}}, "the bound molecule": {"bonded_neighbours_Å": {"Ru49": "9 Ru at 2.63 to 2.74", "Ru64": "9 Ru at 2.55 to 2.74", "Si65": "N80 1.82, C74 1.86, C70 1.87, C66 1.88", "N80": "C81 1.48, C79 1.49, Si65 1.82", "H89": "C81 1.12"}, "bader_charges_e": {"Ru49": 0.06, "Ru64": -0.04, "Si65": 2.98, "N80": -1.4, "H89": -0.04, "sum over the atoms from the gas": 0.03}, "work_function_eV": 3.44, "dipole_e_Å": 0.96}}, "vibrations": {"method": "r²SCAN+rVV10, harmonic, with imaginary wavenumbers written as negative", "moving_atoms": "C7H19NSi", "zero_point_energy_less_the_reactants_eV": -0.06, "wavenumbers_per_cm": [3122, 3115, 3110, 3099, 3097, 3093, 3081, 3057, 3040, 3029, 3028, 3019, 2991, 2933, 2919, 2848, 2828, 2777, 2663, 1487, 1483, 1475, 1460, 1455, 1448, 1444, 1431, 1427, 1414, 1412, 1406, 1388, 1367, 1359, 1327, 1291, 1280, 1273, 1266, 1240, 1181, 1115, 1092, 1084, 1051, 1038, 904, 885, 847, 836, 823, 821, 768, 757, 734, 706, 686, 669, 641, 554, 529, 407, 371, 342, 309, 281, 264, 253, 243, 241, 216, 208, 199, 180, 149, 135, 120, 108, 92, 80, 65, 50, 45, 21]}, "positions_Å": "Ru49 1.35 0.78 12.40; Ru64 -0.01 -1.58 12.30; Si65 1.16 1.95 15.87; C66 1.46 1.56 17.69; H67 2.40 1.04 17.87; H68 0.66 0.98 18.15; H69 1.52 2.52 18.21; C70 2.45 3.20 15.36; H71 3.18 3.38 16.15; H72 3.06 2.87 14.49; H73 1.99 4.15 15.09; C74 -0.54 2.68 15.72; H75 -0.77 3.06 14.72; H76 -0.59 3.54 16.40; H77 -1.35 1.99 15.99; C78 3.77 0.25 15.34; C79 2.42 -0.43 15.27; N80 1.27 0.42 14.89; C81 0.04 -0.39 14.97; C82 -0.45 -0.91 16.32; H83 3.86 0.94 16.18; H84 4.56 -0.50 15.40; H85 3.98 0.86 14.44; H86 2.47 -1.27 14.55; H87 2.23 -0.90 16.25; H88 -0.78 0.18 14.51; H89 0.22 -1.31 14.35; H90 0.31 -1.47 16.86; H91 -0.81 -0.10 16.96; H92 -1.28 -1.58 16.13"}, "reactions": [{"sort": "scission of one of its C–H bonds", "equation": "SiMe₃(NEt₂) → C₇H₁₈NSi* + H*, by C–H scission", "reacting_bonds": {"where_the_path's_search_began": "at a C bonded to three H and one Si, over one Ru atom", "bonds_to_break": ["C70–H72"], "pairs_that_the_search_drew_together": ["H72–Ru54", "C70–Ru54"]}, "outcome": "One saddle was found on the path. The product has a lower form, which a learned potential found and DFT relaxed, and the way to it wasn't calculated. The reaction energy is that form's.", "values": [{"quantity": "barrier, from the bound molecule to the highest saddle", "eV": {"r²SCAN+rVV10": 0.35, "optB88-vdW": 0.56, "rev-vdW-DF2": 0.41, "RPBE": 0.75}, "agreement": "The slab's 3 methods with dispersion span 0.21 eV, or 60% of r²SCAN+rVV10's value."}, {"quantity": "energy of the highest saddle, from the reactants apart", "eV": {"r²SCAN+rVV10": -1.0, "optB88-vdW": -0.49, "rev-vdW-DF2": -0.56, "RPBE": 1.91}, "agreement": "The slab's 3 methods with dispersion agree on the sign, and span 0.51 eV, or 51% of r²SCAN+rVV10's value. RPBE, without dispersion, has the opposite sign to r²SCAN+rVV10."}, {"quantity": "reaction energy with all the products on the surface, from the reactants apart", "eV": {"r²SCAN+rVV10": -2.11, "optB88-vdW": -1.49, "rev-vdW-DF2": -1.62, "RPBE": 0.89}, "agreement": "The slab's 3 methods with dispersion agree on the sign, and span 0.62 eV, or 29% of r²SCAN+rVV10's value. RPBE, without dispersion, has the opposite sign to r²SCAN+rVV10."}], "states": [{"state": "the path's start", "is": "a minimum", "energy_eV": -1.35, "lengths_Å": {"C70–H72": 1.11, "H72–Ru54": 2.15, "C70–Ru54": 2.96}, "bonded_neighbours_Å": {"Ru54": "9 Ru at 2.58 to 2.74", "C70": "H73 1.09, H71 1.09, H72 1.11, Si65 1.87", "H72": "C70 1.11"}, "bader_charges_e": {"Ru54": -0.03, "C70": -0.78, "H72": -0.01, "sum over the atoms from the gas": 0.02}, "work_function_eV": 3.41, "dipole_e_Å": 0.97}, {"state": "the saddle", "is": "a saddle", "energy_eV": -1.0, "lengths_Å": {"C70–H72": 1.43, "H72–Ru54": 1.71, "C70–Ru54": 2.31}, "imaginary_wavenumber_per_cm": 858, "bonded_neighbours_Å": {"Ru54": "H72 1.71, C70 2.31, 9 Ru at 2.63 to 2.75", "C70": "H71 1.09, H73 1.10, Si65 1.86, Ru54 2.31", "H72": "Ru54 1.71"}, "bader_charges_e": {"Ru54": 0.07, "C70": -0.95, "H72": -0.02, "sum over the atoms from the gas": -0.15}, "work_function_eV": 3.4, "dipole_e_Å": 0.98, "other_bonds_since_the_reactants": "Ru49–N80 formed"}, {"state": "the path's end", "is": "a minimum", "energy_eV": -1.53, "lengths_Å": {"C70–H72": 2.36, "H72–Ru54": 1.91, "C70–Ru54": 2.18}, "bonded_neighbours_Å": {"Ru54": "H72 1.91, C70 2.18, 9 Ru at 2.62 to 2.82", "C70": "H71 1.09, H73 1.10, Si65 1.83, Ru54 2.18", "H72": "Ru58 1.79, Ru59 1.83, Ru54 1.91"}, "bader_charges_e": {"Ru54": 0.19, "C70": -1.03, "H72": -0.25, "sum over the atoms from the gas": -0.5}, "work_function_eV": 3.56, "dipole_e_Å": 0.89, "other_bonds_since_the_reactants": "Ru49–N80, Ru58–H72 and Ru59–H72 formed"}, {"state": "the settled product", "bonded_neighbours_Å": {"Ru54": "H71 1.92, C70 2.30, 9 Ru at 2.57 to 2.74", "C70": "H73 1.12, H71 1.16, Si65 1.87, Ru50 2.18, Ru54 2.30, Ru55 2.51", "H72": "Ru63 1.89, Ru59 1.90, Ru58 1.91"}, "bader_charges_e": {"Ru54": 0.06, "C70": -1.08, "H72": -0.31}, "work_function_eV": 3.44, "dipole_e_Å": 0.96}], "vibrations_at_its_top": {"method": "r²SCAN+rVV10, harmonic, with imaginary wavenumbers written as negative", "moving_atoms": "C7H19NRuSi", "zero_point_energy_less_the_reactants_eV": -0.19, "wavenumbers_per_cm": [3118, 3107, 3104, 3101, 3093, 3086, 3056, 3051, 3032, 3023, 3017, 3008, 2987, 2884, 2845, 2841, 2811, 2676, 1658, 1488, 1485, 1475, 1465, 1457, 1454, 1449, 1429, 1410, 1395, 1381, 1371, 1366, 1364, 1336, 1312, 1275, 1274, 1269, 1179, 1116, 1096, 1088, 1085, 1051, 1046, 1028, 900, 874, 824, 807, 799, 777, 768, 741, 715, 680, 656, 644, 579, 526, 506, 423, 361, 335, 324, 310, 278, 259, 251, 245, 229, 223, 207, 192, 181, 173, 169, 166, 139, 131, 117, 106, 95, 60, 52, 42, -868]}, "positions_Å": {"the saddle": "Ru49 1.36 0.77 12.39; Ru54 2.69 3.12 12.39; Si65 1.49 2.33 15.37; C66 1.81 2.24 17.24; H67 1.97 1.22 17.60; H68 0.97 2.65 17.80; H69 2.70 2.82 17.50; C70 2.91 3.31 14.67; H71 3.83 2.99 15.18; H72 3.75 3.71 13.59; H73 2.72 4.33 15.02; C74 -0.13 3.23 15.17; H75 -0.73 3.10 14.24; H76 0.03 4.30 15.30; H77 -0.84 2.90 15.94; C78 3.76 0.21 15.34; C79 2.35 -0.32 15.23; N80 1.32 0.64 14.74; C81 -0.02 0.06 15.04; C82 -0.46 -0.07 16.49; H83 4.45 -0.62 15.44; H84 4.08 0.77 14.44; H85 3.89 0.89 16.18; H86 2.32 -1.20 14.56; H87 2.05 -0.69 16.22; H88 -0.78 0.66 14.51; H89 -0.05 -0.95 14.58; H90 0.20 -0.71 17.08; H91 -0.55 0.89 16.99; H92 -1.45 -0.53 16.49", "the settled product": "Ru49 1.33 0.76 12.39; Ru50 0.03 3.13 12.34; Ru54 2.68 3.14 12.29; Ru55 1.34 5.44 12.32; Ru58 5.42 3.11 12.31; Ru59 4.05 5.47 12.31; Ru63 6.75 5.45 12.32; Si65 0.65 2.38 15.30; C66 1.51 2.72 16.94; H67 1.23 2.00 17.71; H68 1.18 3.70 17.28; H69 2.60 2.75 16.88; C70 1.29 3.62 14.05; H71 2.42 3.41 14.16; H72 5.40 4.69 13.40; H73 1.19 4.65 14.47; C74 -1.17 2.56 15.67; H75 -1.83 2.06 14.96; H76 -1.40 3.63 15.60; H77 -1.41 2.23 16.68; C78 3.67 0.83 15.14; C79 2.35 0.14 15.42; N80 1.13 0.70 14.74; C81 0.03 -0.28 14.99; C82 -0.26 -0.68 16.43; H83 4.36 0.66 15.96; H84 4.19 0.35 14.28; H85 3.60 1.91 14.99; H86 2.43 -0.91 15.11; H87 2.18 0.15 16.50; H88 -0.89 0.12 14.54; H89 0.29 -1.21 14.44; H90 0.54 -1.28 16.87; H91 -0.43 0.19 17.07; H92 -1.16 -1.29 16.44"}}, {"sort": "scission of its Si–NEt₂ bond", "equation": "SiMe₃(NEt₂) → SiMe₃* + NEt₂*", "reacting_bonds": {"where_the_product's_search_began": "with the molecule's Si brought to a Ru atom bonded to nine Ru, and its N to a Ru atom bonded to nine Ru", "bonds_to_break": ["Si65–N80"], "pairs_that_the_search_drew_together": ["Si65–Ru54", "N80–Ru55"]}, "outcome": "No path for this step was found, so the barrier is unknown. The search ended thus: “The search hadn't ended after 540 DFT calculations.” The product is the lowest that a separate search with the potential found, relaxed by DFT.", "doubts": ["Some of these results are doubtful; see the notes after them."], "values": [{"quantity": "reaction energy with all the products on the surface, from the reactants apart", "eV": {"r²SCAN+rVV10": -2.29, "optB88-vdW": -1.73, "rev-vdW-DF2": -1.83, "RPBE": 0.63}, "agreement": "The slab's 3 methods with dispersion agree on the sign, and span 0.56 eV, or 24% of r²SCAN+rVV10's value. RPBE, without dispersion, has the opposite sign to r²SCAN+rVV10."}], "states": [{"state": "the surface after the step", "is": "a minimum", "energy_eV": -2.29, "lengths_Å": {"Si65–N80": 5.03, "Si65–Ru54": 2.87, "N80–Ru55": 2.17}, "bonded_neighbours_Å": {"Ru54": "9 Ru at 2.61 to 2.80, Si65 2.87", "Ru55": "N80 2.17, 9 Ru at 2.58 to 2.80", "Si65": "C74 1.89, C70 1.91, C66 1.92, Ru58 2.38, Ru59 2.83, Ru54 2.87", "N80": "C81 1.47, C79 1.47, Ru56 2.13, Ru55 2.17"}, "bader_charges_e": {"Ru54": 0.03, "Ru55": 0.14, "Si65": 2.28, "N80": -1.04, "sum over the atoms from the gas": -0.23}, "work_function_eV": 3.74, "dipole_e_Å": 0.79, "other_bonds_since_the_reactants": "Ru51–H86, Ru56–N80, Ru58–Si65 and Ru59–Si65 formed"}], "notes_on_the_results": {"doubts": ["In the surface after the step the molecule comes within 2.2 Å of its periodic image, so the values are those of a crowded layer."]}}], "rates": {"about": "Rates are by transition-state theory, from each named method's energies on r²SCAN+rVV10's structures, with a value for each temperature. The spread is the range of the methods' logarithms. rev-vdW-DF2 and optB88-vdW are close kin, so their agreement shows little. Gases are ideal, with their translation, rigid rotation, symmetry number and spin. Calculated vibrations are r²SCAN+rVV10's harmonic ones, of the whole molecule and of the surface's light atoms that it engages. A small imaginary one counts as real, and any under 50 cm⁻¹ is raised to that. Estimated vibrations come from a rule of ours, which turns a gas's rigid motions into soft vibrations and is fitted to calculated ones, so their prefactors are only typical ones. On 919 calculated states, most of them outside that fit, it misses the free energy's thermal part by 12% on average (about 13-fold in a rate at 280 °C), and by far more with bulky ligands, so it's shifted to match a like calculated state where there is one. Every site is taken to cover 0.2 nm², to match the calculated one, to ignore its neighbours and to trap each molecule that strikes it while it's empty. Desorption follows from that by detailed balance. “At once” marks a constant over kT/h, about 10¹³ s⁻¹, where this theory fails and no spread is given. A reaction's rate is how fast an unreacted site is converted for good, if that were its only reaction. A product can fall back until its by-product leaves, or until a further step uses it up, which is assumed to take a second. Only the time that a site spends unreacted is counted, so a rate can exceed that step's. An H atom that splits off an arriving molecule on a metal is assumed not to return. The rate includes the wait for a molecule, so it can't exceed the collisions, and methods that all reach that limit may still differ on the barrier. Tunnelling, other conformers and a weakly bound molecule's free gliding are left out, so the spread isn't the whole error. These are single steps on an ideal face, and not rates of growth.", "celsius": [150, 250, 350, 450], "gas_pressure_Pa": 10, "log10_collisions_with_a_site_per_second": [4.3, 4.3, 4.2, 4.2], "the_whole_molecule": {"vibrations": "calculated", "entropy_of_adsorption_J_per_mol_K_at_250_C_and_1_bar": -209, "desorption": {"log10_prefactor_per_second_at_250_C": 19.0, "arrhenius_activation_energy_eV_at_250_C": {"r²SCAN+rVV10": 1.34, "rev-vdW-DF2": 0.97, "optB88-vdW": 1.05}, "log10_rate_constant_per_second": {"r²SCAN+rVV10": [3.0, 6.1, 8.1, 9.6], "rev-vdW-DF2": [7.5, 9.7, 11.2, 12.2], "optB88-vdW": [6.5, 8.9, 10.5, 11.6], "spread": [4.5, 3.6, 3.1, 2.6]}}, "log10_share_of_sites_taken_if_it_did_not_react": {"r²SCAN+rVV10": [0.0, -1.8, -3.9, -5.4], "rev-vdW-DF2": [-3.1, -5.4, -6.9, -8.0], "optB88-vdW": [-2.2, -4.6, -6.3, -7.4], "spread": [3.1, 3.6, 3.0, 2.6]}}, "reactions": [{"equation": "SiMe₃(NEt₂) → C₇H₁₈NSi* + H*, by C–H scission", "note": "By r²SCAN+rVV10 at 350 °C its H could return within a second, so its rate holds only if that H is carried off.", "vibrations": "calculated", "over_its_transition_state_from_the_bound_molecule": {"log10_prefactor_per_second_at_250_C": 11.9, "arrhenius_activation_energy_eV_at_250_C": {"r²SCAN+rVV10": 0.23, "rev-vdW-DF2": 0.29, "optB88-vdW": 0.44}, "log10_rate_constant_per_second": {"r²SCAN+rVV10": [9.1, 9.7, 10.0, 10.3], "rev-vdW-DF2": [8.4, 9.1, 9.6, 9.9], "optB88-vdW": [6.7, 7.7, 8.4, 8.9], "spread": [2.4, 2.0, 1.6, 1.4]}}, "log10_reverse_rate_constant_per_second": {"r²SCAN+rVV10": [0.0, 2.7, 4.5, 5.7], "rev-vdW-DF2": [0.7, 3.2, 4.9, 6.1], "optB88-vdW": [1.5, 3.8, 5.4, 6.6], "spread": [1.5, 1.1, 0.9, 0.9]}, "log10_chance_that_a_colliding_molecule_reacts_before_it_leaves": {"r²SCAN+rVV10": [0.0, 0.0, 0.0, -0.1], "rev-vdW-DF2": [0.0, -0.7, -1.6, -2.3], "optB88-vdW": [-0.2, -1.3, -2.1, -2.8], "spread": [0.2, 1.3, 2.1, 2.7]}, "log10_rate_per_site_per_second_if_it_were_the_only_reaction": {"r²SCAN+rVV10": [4.3, 4.3, 4.2, 4.1], "rev-vdW-DF2": [4.3, 3.6, 2.6, 1.9], "optB88-vdW": [4.1, 3.0, 2.1, 1.4], "spread": [0.2, 1.3, 2.1, 2.7]}}, {"equation": "SiMe₃(NEt₂) → SiMe₃* + NEt₂*", "note": "No path was found, so it has no rate."}]}, "run_times": ["placing of the adsorbate's starts, by geometry alone: 6 s on 4 vCPUs (Intel Xeon).", "relaxations with a learned potential, and not DFT, 2 runs (92 atoms): 2 to 43 s each on one shared H100.", "anneals by molecular dynamics, and relaxations with a learned potential, and not DFT, 3 runs (92 atoms): 37 to 56 s each on one shared H100.", "search for poses with the learned potential PET-MAD-S 1.6.0 and D3 (92 atoms): 901 s on 16 vCPUs (AMD EPYC).", "r²SCAN+rVV10 relaxation, with the learned potential PET-MAD choosing the steps, 10 runs (64 to 92 atoms): 88 to 770 s each on 16 vCPUs (AMD EPYC, Intel Xeon).", "r²SCAN+rVV10 single point, with a search for lower electronic states, 11 runs (64 to 92 atoms): 655 to 2,604 s each on 16 vCPUs (AMD EPYC, Intel Xeon).", "r²SCAN+rVV10 relaxation of a molecule in the DFT code, with the learned potential PET-MAD choosing the steps (28 atoms): 52 s on 8 vCPUs (AMD EPYC).", "r²SCAN+rVV10 single point of a molecule in the DFT code, with a search for lower electronic states (28 atoms): 53 s on 8 vCPUs (AMD EPYC).", "search for the step's paths with the learned potential PET-MAD and D3(BJ), 2 runs (92 atoms): 1,845 to 5,614 s each on 16 vCPUs (AMD EPYC).", "r²SCAN+rVV10 search for saddles and their ends in the DFT code, with the learned potential PET-MAD choosing the steps, 2 runs (92 atoms): 2,638 to 32,927 s each on 16 vCPUs (AMD EPYC).", "rev-vdW-DF2 single point, with a search for lower electronic states, 4 runs (64 to 92 atoms): 237 to 1,009 s each on 16 vCPUs (AMD EPYC, Intel Xeon).", "optB88-vdW single point, with a search for lower electronic states, 4 runs (64 to 92 atoms): 221 to 415 s each on 16 vCPUs (AMD EPYC, Intel Xeon).", "RPBE single point, with a search for lower electronic states, 4 runs (64 to 92 atoms): 198 to 960 s each on 16 vCPUs (AMD EPYC, Intel Xeon).", "rev-vdW-DF2 single point of a molecule in the DFT code, with a search for lower electronic states (28 atoms): 42 s on 8 vCPUs (AMD EPYC).", "optB88-vdW single point of a molecule in the DFT code, with a search for lower electronic states (28 atoms): 127 s on 8 vCPUs (Intel Xeon).", "RPBE single point of a molecule in the DFT code, with a search for lower electronic states (28 atoms): 81 s on 8 vCPUs (Intel Xeon).", "rev-vdW-DF2 single points on 3 structures in the DFT code, with a search for lower electronic states (92 atoms): 884 s on 16 vCPUs (AMD EPYC).", "optB88-vdW single points on 3 structures in the DFT code, with a search for lower electronic states (92 atoms): 867 s on 16 vCPUs (AMD EPYC).", "RPBE single points on 3 structures in the DFT code, with a search for lower electronic states (92 atoms): 826 s on 16 vCPUs (AMD EPYC).", "search for the lowest product with the learned potential PET-MAD and D3(BJ) (92 atoms): 467 s on 16 vCPUs (Intel Xeon).", "r²SCAN+rVV10 search near a path's top in the DFT code, with the learned potential PET-MAD choosing the steps, 3 runs (92 atoms): 866 to 2,119 s each on 16 vCPUs (AMD EPYC).", "r²SCAN+rVV10 force constants by finite differences in the DFT code, 8 runs (64 to 92 atoms): 234 to 3,561 s each on 16 vCPUs (AMD EPYC).", "r²SCAN+rVV10 force constants by finite differences in the DFT code (28 atoms): 2,334 s on 8 vCPUs (AMD EPYC)."]}